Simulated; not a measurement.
{"formula": "C12H22N2O2S2", "space_group": "P-1", "property": "band gap under pressure", "method": {"name": "r²SCAN+rVV10, from cells of slightly less and more volume with the shape and atoms relaxed, at 0 K", "program": "dft", "known_error": "In our tests of r²SCAN on nine mostly stiff crystals without moments, the gap's dE/d ln V was on average 1.0 eV from the measured one and its dE/dP 7 meV per GPa, though a soft crystal's error per GPa can be many times that."}, "notes": ["Its molecules, chains or layers are only weakly bound to one another, so the modulus, and any slope per GPa, is rough.", "The remaining notes are on the crystal's structure and ground state.", "In a crystal of molecules, the gap in r²SCAN+rVV10 was typically 35 to 45% narrower than by G₀W₀ in our tests."], "caution": "Some of these results are doubtful; see the notes after them.", "structure": {"cell": {"a": 5.673, "b": 7.473, "c": 8.269, "alpha": 105.07, "beta": 96.26, "gamma": 92.33}, "sites": [["C", "2i", 0.0061, 0.3238, 0.175], ["C", "2i", 0.1489, 0.3485, 0.4701], ["C", "2i", 0.1534, 0.7917, 0.1283], ["C", "2i", 0.1992, 0.6699, 0.9575], ["C", "2i", 0.2347, 0.5351, 0.5943], ["C", "2i", 0.4014, 0.0235, 0.7658], ["H", "2i", 0.0007, 0.7339, 0.1724], ["H", "2i", 0.0695, 0.2572, 0.5374], ["H", "2i", 0.1128, 0.9305, 0.1187], ["H", "2i", 0.2202, 0.5269, 0.9648], ["H", "2i", 0.2538, 0.9836, 0.6645], ["H", "2i", 0.2949, 0.2812, 0.4099], ["H", "2i", 0.3229, 0.6223, 0.5275], ["H", "2i", 0.3609, 0.5137, 0.6952], ["H", "2i", 0.3668, 0.7168, 0.923], ["H", "2i", 0.3348, 0.0897, 0.8842], ["H", "2i", 0.493, 0.9008, 0.7764], ["O", "2i", 0.1985, 0.2689, 0.1323], ["N", "2i", 0.0311, 0.6274, 0.6605], ["S", "2i", 0.3974, 0.8187, 0.2945]], "relaxed_in": "r²SCAN+rVV10", "starting_structure": "a measured one from the Crystallography Open Database"}, "values": {"gap_slope_with_pressure_meV_per_GPa": -69.8, "gap_slope_with_log_volume_eV": 0.95, "least_direct_gap_slope_with_log_volume_eV": 1.26, "hydrostatic_bulk_modulus_GPa": 13.7}, "ground_state": {"method": "r²SCAN+rVV10", "program": "dft", "energy_above_hull_meV_per_atom": 124, "band_gap_eV": 4.37, "magnetic_order": "none"}, "notes_on_the_results": {"notes": ["With 2% less and more volume (steps of 0.02 in ln V), and the shape and atoms relaxed, the pressure changes by +0.30 and −0.25 GPa, which is a bulk modulus of 13.7 GPa. Each 1% of volume changes a by 0.27%, b by 0.55% and c by 0.18%, and the angles too.", "The r²SCAN+rVV10 gap changes by −18 meV when squeezed and by +20 meV when stretched, so dE/d ln V is 0.95 eV and dE/dP is −69.8 meV per GPa.", "The least direct gap changes by −25 meV when squeezed and by +25 meV when stretched, so its dE/d ln V is 1.26 eV and its dE/dP is −92.4 meV per GPa.", "A slope of under 1 eV in the volume is within the method's error, so even its sign is unsure.", "The remaining notes are on the crystal's structure and ground state.", "Its volume ends 6% smaller than in the measured structure from which it began. The calculation leaves out thermal and zero-point expansion."]}, "run_times": {"this_property": ["r²SCAN+rVV10 relaxation in a fixed cell, 11 runs (40 atoms, 128 k-points): from 28 s (5 steps) to 2.2 min (10 steps) on 16 vCPUs, summing to 13 min.", "r²SCAN+rVV10 single point with band energies, 3 runs (40 atoms, 36 k-points, bands at 79 k-points): 13 to 15 s each on 16 vCPUs (Intel Xeon), summing to 43 s.", "Together these used 3.6 vCPU-hours."]}}